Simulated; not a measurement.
{"formula": "Na2PaPuS4", "space_group": "P2/m", "property": "relaxed structure and formation energy", "method": {"name": "r²SCAN", "program": "dft", "known_error": "On compounds of Pa to Cm in our tests, with or without rVV10, it missed over 50 measured formation enthalpies by 0.07 to 0.08 eV per atom and 147 volumes by 2.2% on average."}, "notes": ["A learned potential took the relaxation's first steps, and DFT finished it. No distortion of lower symmetry was looked for, except any that an order of spins or orbitals brings, so the crystal may be unstable against one.", "The values with spin–orbit coupling rest on a further run, with no atom moved and the spins started along c. All the others leave it out. With Pa to Cm we haven't tested the coupling's effect on the formation energy against measurement, and it can differ much between functionals and between programs.", "The hull is built from a list of measured and predicted phases of these elements, in the same method. Most of those were relaxed by a learned potential and then loosely by DFT, which in a few left the potential's cell as it was.", "In our tests the cohesive energies of Th to Cm missed by up to 1 eV per atom.", "The density takes Pu's mass number as 244.", "The states at the Fermi level are averaged over about 0.1 eV.", "A label such as Na1 counts that element's sites, in the structure's order.", "Our list of phases has no other structure of this formula, so none was compared.", "Few compounds of Pa have been made, so a missing competing phase is likelier than usual.", "A partly filled 5f shell has several states in r²SCAN, and a calculation can end in one that is up to 0.1 eV per atom above the lowest, with another gap and another ranking of the magnetic orders.", "The moments on protactinium and plutonium are the spins alone, without the orbital moment, which opposes the spin and is usually as large or larger. The real moments on protactinium and plutonium, and their order, may be quite different, or they may vanish. With five 5f electrons plutonium's real moment is about 1 μB at most, and with six it is zero, so a larger spin here doesn't mean a larger real moment.", "Protactinium and plutonium have no stable isotopes, so this crystal is radioactive.", "r²SCAN puts the filled 5f levels of protactinium and plutonium too high and the empty ones too low, which can close a gap, and then makes its magnetic order unreliable.", "r²SCAN can give a metal moments that are too large, or that the real one lacks, and can choose the wrong order."], "caution": "Some of these results are doubtful; see the notes after them.", "values": {"formation_energy_eV_per_atom": -1.83, "energy_above_hull_meV_per_atom": 35, "cohesive_energy_eV_per_atom": 4.78, "band_gap_eV": 0.0, "states_at_fermi_level_per_eV_per_atom": 0.32, "unenhanced_sommerfeld_coefficient_mJ_per_K2_per_mol_of_atoms": 0.76, "density_g_per_cm3": 5.74, "volume_Å3_per_atom": 23.48, "magnetic_order": "ferromagnetic", "kind_of_order_is_decided_in_this_method": false, "net_moment_μB_per_formula_unit": 7.0, "formation_energy_with_spin_orbit_eV_per_atom": -1.817, "band_gap_with_spin_orbit_eV": 0.0, "states_at_fermi_level_with_spin_orbit_per_eV_per_atom": 0.36, "dimensions_of_bonding": 3, "is_polar": false, "nearest_neighbours_Å": {"Pa–S": 2.76, "Pu–S": 2.83, "Na–S": 2.89}, "neighbours": {"Na1": "6 S (2 at 2.89 and 4 at 2.90 Å) [NaS₆ octahedron, angles 86 to 94°]", "Na2": "6 S (4 at 2.95 and 2 at 2.97 Å) [NaS₆ octahedron, angles 86 to 94°]", "Pa": "6 S (2 at 2.76 and 4 at 2.78 Å) [PaS₆ octahedron]", "Pu": "6 S (4 at 2.83 and 2 at 2.84 Å) [PuS₆ octahedron, angles 87 to 93°]", "S1": "2 Pa at 2.78 Å, 1 Pu at 2.84 Å and 3 Na (1 at 2.89 and 2 at 2.95 Å)", "S2": "1 Pa at 2.76 Å, 2 Pu at 2.83 Å and 3 Na (2 at 2.90 and 1 at 2.97 Å)"}, "lowest_mixture_of_other_formulas": [{"formula": "Na2PaS3", "space_group": "C2/m", "share_of_atoms": 0.75, "formation_energy_eV_per_atom": -1.759, "structure_is_by_analogy": true}, {"formula": "PuS", "space_group": "R-3m", "share_of_atoms": 0.25, "formation_energy_eV_per_atom": -2.183, "structure_is_from": "the Materials Project"}], "energy_above_that_mixture_meV_per_atom": 35}, "structure": {"cell": {"a": 6.98, "b": 4.016, "c": 7.087, "beta": 109}, "sites": [["Na", "1a", 0, 0, 0], ["Na", "1e", 0.5, 0.5, 0], ["Pa", "1f", 0, 0.5, 0.5], ["Pu", "1g", 0.5, 0, 0.5], ["S", "2m", 0.2382, 0, 0.7339], ["S", "2n", 0.2468, 0.5, 0.2647]], "relaxed_in": "r²SCAN", "before_relaxation": {"source": "a calculated one from the Alexandria database", "space_group": "P2/m", "cell": {"a": 6.96, "b": 4, "c": 7.085, "beta": 108.82}, "sites": [["Na", "1a", 0, 0, 0], ["Na", "1e", 0.5, 0.5, 0], ["Pa", "1f", 0, 0.5, 0.5], ["Pu", "1g", 0.5, 0, 0.5], ["S", "2m", 0.2381, 0, 0.7309], ["S", "2n", 0.2489, 0.5, 0.2707]]}}, "notes_on_the_results": {"notes": ["Through its 6 S, Na1 shares edges with 6 Na, 4 Pa and 2 Pu, and corners with 6 Pu. Through its 6 S, Na2 shares edges with 6 Na, 2 Pa and 4 Pu, and corners with 6 Pa. Through its 6 S, Pa shares edges with 6 Na, 2 Pa and 4 Pu, and corners with 6 Na. Through its 6 S, Pu shares edges with 6 Na, 4 Pa and 2 Pu, and corners with 6 Na.", "The formation energy is relative to bcc Na, tetragonal Pa, distorted δ-Pu (not its usual form, antiferromagnetic in r²SCAN, unlike the real metal) and orthorhombic S₈.", "The magnetic order is undecided, since the lowest states are too close to rank with confidence."]}, "run_times": {"relaxation_and_ground_state": ["The learned potential PET-OMat, first guess at the structure, which DFT may not use (8 atoms): 9 s on 4 vCPUs (AMD EPYC).", "r²SCAN single point (8 atoms, 54 k-points, spin-polarised): 46 s on 4 vCPUs (Intel Xeon).", "r²SCAN single point, 22 runs (spin-polarised): from 24 s (8 atoms, 240 k-points, light settings) to 19 min (32 atoms, 126 k-points) on 16 vCPUs, summing to 48 min.", "r²SCAN relaxation (8 atoms, 240 k-points, spin-polarised, 5 steps): 2.0 min on 16 vCPUs (Intel Xeon).", "r²SCAN single point with band energies, 3 runs (8 atoms, 504 k-points, spin-polarised): from 81 s (bands at 15 k-points) to 1.8 min (bands at 298 k-points) on 16 vCPUs (Intel Xeon), summing to 4.8 min.", "r²SCAN single point with density of states (8 atoms, 96 k-points, 768-point k-mesh for the density of states, spin-polarised): 37 s on 16 vCPUs (Intel Xeon).", "r²SCAN+SOC single point with density of states (8 atoms, 96 k-points, 768-point k-mesh for the density of states): 5.8 min on 16 vCPUs (Intel Xeon).", "Together these used 17 vCPU-hours."]}}